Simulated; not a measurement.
{"formula": "Ca3Co3(AsO4)4", "space_group": "P2_1/c", "property": "magnetic ground state among collinear orders", "method": {"name": "r²SCAN+U (U = 2.3 eV on Co)", "program": "dft", "known_error": "On oxides and halides with a U in our tests, it told rightly whether a magnet has a net moment or is an antiferromagnet in 158 of 184, missed measured ordered moments by 0.3 μB on average, and gave an order to 10 of 11 that really have none. Its competing phases and elements may have used any of our builds. Put on one zero, their energies agreed within 0.13 meV per atom in nine of ten, but about one magnetic run in fifty ended in another state."}, "notes": ["The moments are spins alone, and a site's is that within a sphere whose radius is about 0.4 of its atom's shortest bond.", "A label such as Co1 counts that element's sites, in the structure's order.", "In our tests on oxides, the gap in r²SCAN with a U missed measured ones by 0.5 eV on average, and was about as often too wide as too narrow."], "caution": "Some of these results are doubtful; see the notes after them.", "values": {"magnetic_order": "antiferromagnetic", "kind_of_order_is_decided_in_this_method": true, "net_moment_μB_per_formula_unit": 0.0, "site_moments_μB": {"Co1": [2.56, -2.56], "Co2": [2.56, -2.56], "O3": [0.04, -0.04], "O4": [0.04, -0.04], "O8": [0.04, -0.04]}, "list_of_orders": [{"order": "the ground state's order (spins opposed in none of the Co1–Co2 pairs at 3.56 Å, all at 3.71 Å, half of the Co2–Co2 pairs at 4.85 Å and all at 6.71 Å)", "energy_meV_per_magnetic_atom": -7.8}, {"order": "spins opposed in none of the Co1–Co2 pairs at 3.56 Å, all at 3.71 Å, half of the Co2–Co2 pairs at 4.85 Å and none at 6.71 Å", "energy_meV_per_magnetic_atom": -7.8}, {"order": "spins opposed in all of the Co1–Co2 pairs at 3.56 Å, all at 3.71 Å, all of the Co2–Co2 pairs at 4.85 Å and all at 6.71 Å", "energy_meV_per_magnetic_atom": -6.1}, {"order": "parallel spins", "energy_meV_per_magnetic_atom": 0}]}, "structure": {"cell": {"a": 9.024, "b": 5.066, "c": 17.143, "beta": 116.88}, "sites": [["Ca", "2a", 0, 0, 0], ["Ca", "4e", 0.3135, 0.0379, 0.2699], ["Co", "2d", 0.5, 0, 0.5], ["Co", "4e", 0.1966, 0.5216, 0.3745], ["As", "4e", 0.038, 0.5166, 0.1548], ["As", "4e", 0.4352, 0.5128, 0.5957], ["O", "4e", 0.0289, 0.6478, 0.6417], ["O", "4e", 0.0998, 0.1385, 0.5897], ["O", "4e", 0.149, 0.584, 0.8539], ["O", "4e", 0.1876, 0.0452, 0.7584], ["O", "4e", 0.2548, 0.5635, 0.5068], ["O", "4e", 0.417, 0.1972, 0.9178], ["O", "4e", 0.4365, 0.6224, 0.6876], ["O", "4e", 0.4937, 0.6988, 0.8964]], "relaxed_in": "r²SCAN+U (U = 2.3 eV on Co)", "starting_structure": "a calculated one from the Materials Project"}, "ground_state": {"method": "r²SCAN+U", "program": "dft", "energy_above_hull_meV_per_atom": 13}, "notes_on_the_results": {"notes": ["By their coarse meshes of k-points, the list's energies can be several meV off.", "Spins are parallel out to 3.56 Å, and opposed in all of the Co1–Co2 pairs at 3.71 Å and in half of the Co2–Co2 pairs at 4.85 Å.", "This is the lowest state found from 22 collinear starts. The list's distances and energies, per Co, are from rougher runs with fewer k-points, on the structure relaxed from parallel spins. With the full k-points, and relaxed only where that promised a gain, this state lies 7.8 meV per Co below parallel spins. Relaxing this order promised next to no gain, so its structure is the one to which the parallel start relaxed. The list leaves out further states, from −6.1 up.", "The electrons with a U may settle in several states, and this is the lowest that a search found in this cell."]}}